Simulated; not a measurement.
{"title": "NF₃ breaking its N–F bond, on bare TiN(100)", "sort": "an etchant's dissociation", "process": "chemical etching, by neutral molecules or atoms in a vacuum, with no ions, light or solvent", "equation": "the surface + NF₃(g) → 2 F (each on 1 Ti) + NF (on 2 Ti)", "notation": "A star marks an atom that is bound to the rest of the solid, a dot a dangling bond, and (g) one molecule or atom in the gas.", "surface": "bare TiN(100).", "molecules": ["NF₃, nitrogen trifluoride"], "series": [{"series": "A molecule breaks one of its bonds on a bare surface (the surface: bare TiN(100))", "what_changes": "the etchant", "here": "NF₃"}, {"series": "A molecule breaks one of its bonds on a bare surface (the etchant: NF₃)", "what_changes": "the surface and its site", "here": "bare TiN(100)"}], "method": {"slab": "The slab was cut from the bulk crystal, with 4 atomic layers. The lowest 2 are held at the bulk's places. For this record DFT relaxed all but the 52 held atoms of the slab's 104 (Ti₅₂N₅₂), in a periodic cell of 10.77 by 10.77 Å at 90° (1.16 nm²) that is 25 Å high.", "dft": "Plane-wave PAW DFT, with a cutoff of 570 eV (around which the plane waves fade out), a 3×3 mesh of k-points centred on Γ, Gaussian smearing of 0.2 eV and a dipole correction. Each gas is one molecule in a box, at the same cutoff. Structures were converged on r²SCAN+rVV10's own forces, to 0.03 eV/Å unless a doubt says otherwise, by our optimiser, in which a learned potential only chooses the next point. Each energy is then a single point with a search for lower electronic states, magnetic ones included. The values in rev-vdW-DF2 and RPBE are such single points on r²SCAN+rVV10's structures, and not those methods' own minima or saddles. RPBE has no dispersion term, so can put a state that dispersion binds, as it does a large adsorbed molecule, far too high.", "search": "Paths were searched with the potential PET-MAD (PET-MAD-S 1.6, learned from r²SCAN without spin), with D3(BJ) added. From 3 choices of reacting atoms it relaxed 114 poses with the bonds half made, tried to climb from 18 of them to saddles, and drove the bonds from 10 other starts, and found 15 paths, repeats included. The choices were of these sorts: with only F drawn to Ti; with F drawn to Ti and N to N; with F drawn to Ti and N to Ti. One of the lowest paths was then tried in DFT. A lower path, or another reaction altogether, may exist. Any barrier between the gas and the path's start wasn't searched for in DFT. Beside those counts, a second search from 32 new starts, with another learned potential, offered DFT no further path. The lowest product was sought from poses of the whole gas, and then by 589 relaxations in another learned potential, with the fragments set down at random sites or as in like cases' products. DFT relaxed 4 of the forms that those searches gave, and 1 more, built by rule from this or like cases' products. The times that are listed leave out those searches' runs on the potentials.", "zero_point_terms": "They are harmonic, from the vibrations of 10 atoms at and around the reacting bonds, with all the others held."}, "known_errors": ["This sort of step hasn't been checked against measurements. Where 17 saddles from the same search were set against experiments, mostly for small molecules on silicon and metals, r²SCAN+rVV10's energy from the gas was off by 0.38 eV on average (70% of their mean size), and too low in 16. In a related check of 14 measured bonds of H, O, Cl and I atoms to metals, r²SCAN+rVV10 overbound by a mean 12% (28% in the four with a halogen), where RPBE erred by 5%.", "In a random 44 steps with a whole barrier, a harder search from another seed moved that by a mean 0.04 eV (3%), and lowered no highest saddle by over 0.05 eV, but in two it found only a barrier 0.3 or 0.5 eV (5 or 48%) higher. Of eight with a partial or stray path, it lowered one by 1.05 eV (75% of those barriers' mean). Of 11 with no barrier, it gave a saddle in one. ", "Energies are electronic ones, extrapolated to no smearing, with no zero-point, thermal or entropy terms and no spin–orbit coupling. They hold for this slab and coverage, and the slab's size wasn't varied for this case.", "In tests on other adsorbates, a slab of six layers bound them less strongly than this one, by a mean 0.09 eV in r²SCAN+rVV10 (1 to 11%)."], "doubts": ["Some of these results are doubtful; see the notes after them."], "reacting_bonds": {"mechanism_searched": "One N–F bond parts. The halves were drawn towards open atoms of the surface, but are free to end anywhere, or to part further.", "site_and_mechanism": "with only F drawn to Ti", "bonds_to_break": ["F106–N105"], "pairs_that_the_search_drew_together": ["Ti79–F106"]}, "outcome": "No barrier was found along this path. DFT followed it downhill to the reacted state. It starts 0.13 eV below the reactants apart, with the gas's nearest atom 3.6 Å from one of the surface's. The gas can also stay whole, as the adsorbed complex, and the barrier from that is unknown. The lowest product found with no other bond of the gas parted is F (on 1 Ti) + NF₂ (on 2 Ti).", "values": [{"quantity": "barrier from the path's start to its end", "definition": "No saddle was found, in r²SCAN+rVV10. The other methods didn't test that.", "eV": {"r²SCAN+rVV10": 0.0}}, {"quantity": "adsorption energy", "definition": "The energy of the adsorbed complex less that of the reactants apart. It's negative where the gas binds, before it reacts. Only places near the reacting sites were searched.", "eV": {"r²SCAN+rVV10": -0.51, "rev-vdW-DF2": -0.39, "RPBE": 0.16}, "agreement": "The slab's 2 methods with dispersion agree on the sign, and span 0.12 eV, or 24% of r²SCAN+rVV10's value. RPBE, without dispersion, has the opposite sign to r²SCAN+rVV10.", "zero_point_term_to_add_eV": {"r²SCAN+rVV10": 0.0}}, {"quantity": "reaction energy", "definition": "The energy of the path's end less that of the reactants apart. It's negative where the step releases energy. The product is the minimum in which this path ends, and may not be the lowest.", "eV": {"r²SCAN+rVV10": -7.51, "rev-vdW-DF2": -6.71, "RPBE": -6.01}, "agreement": "The slab's 2 methods with dispersion agree on the sign, and span 0.80 eV, or 11% of r²SCAN+rVV10's value. RPBE, without dispersion, has the same sign as r²SCAN+rVV10.", "zero_point_term_to_add_eV": {"r²SCAN+rVV10": -0.02}}, {"quantity": "reaction energy to the lowest product found, with no further reaction", "definition": "The energy of the same bond's splitting, to the lowest product of a separate search over sites and conformers, which a learned potential proposed and DFT relaxed. No path to that product was calculated. This case's series take this value. In it N105 is bonded to F108, F107 and Ti80; F106 is bonded to Ti79. The path's own product is lower, but has reacted further.", "eV": {"r²SCAN+rVV10": -5.0, "rev-vdW-DF2": -4.48, "RPBE": -3.79}, "agreement": "The slab's 2 methods with dispersion agree on the sign, and span 0.52 eV, or 10% of r²SCAN+rVV10's value. RPBE, without dispersion, has the same sign as r²SCAN+rVV10."}], "states": {"about": "All of these are r²SCAN+rVV10's, unless a key names another method. An atom's number is its place in the cell, and a bonded neighbour is any atom within about 1.3 times the sum of the covalent radii, which at a saddle can be a mere contact. Energies count from the surface before the step, with any arriving gas far away. Where a molecule has no bound empty level, its LUMO is a state of its box. A d band's centre is taken from 10 eV below the Fermi level to 5 eV above. The dipole is the whole cell's, and is positive where its positive end is on top.", "in_order": [{"state": "the surface before the step", "is": "a minimum", "bonded_neighbours_Å": {"Ti79": "N66 2.00, N104 2.12, N101 2.12, N92 2.12, N102 2.12"}, "bader_charges_e": {"Ti79": 1.84}, "work_function_eV": 2.79, "d_band_centres_from_the_fermi_level_eV": {"Ti79": 0.6}, "dipole_e_Å": -0.14}, {"state": "the arriving gas", "is": "a molecule of NF₃", "lengths_Å": {"F106–N105": 1.38}, "bonded_neighbours_Å": {"N105": "F107 1.38, F108 1.38, F106 1.38", "F106": "N105 1.38"}, "bader_charges_e": {"N105": 0.88, "F106": -0.29}, "homo_lumo_gap_eV": {"r²SCAN+rVV10": 8.08}}, {"state": "the adsorbed complex", "is": "a minimum off the path, the lowest that was found with the gas whole, which may lie at another site", "energy_eV": -0.51, "lengths_Å": {"F106–N105": 1.39, "N105–Ti83": 2.37, "F106–Ti83": 3.23}, "bonded_neighbours_Å": {"Ti83": "N70 2.05, N92 2.12, N104 2.12, N96 2.13, N95 2.13, N105 2.37", "N105": "F107 1.38, F108 1.39, F106 1.39, Ti83 2.37", "F106": "N105 1.39"}, "bader_charges_e": {"Ti83": 1.83, "N105": 0.77, "F106": -0.3, "sum over the atoms from the gas": -0.11}, "work_function_eV": 2.79, "dipole_e_Å": -0.15, "other_bonds_since_the_reactants": "Ti83–N105 formed"}, {"state": "the path's start", "is": "no minimum, but the point from which DFT's free relaxation began, as the potential's search placed it", "energy_eV": -0.13, "lengths_Å": {"F106–N105": 1.39, "Ti79–F106": 3.56}}, {"state": "the path's end", "is": "a minimum", "energy_eV": -7.51, "lengths_Å": {"F106–N105": 3.26, "Ti79–F106": 1.79}, "bonded_neighbours_Å": {"Ti79": "F106 1.79, N101 2.12, N92 2.13, N104 2.13, N102 2.13, N66 2.30", "N105": "F108 1.49, Ti83 1.82", "F106": "Ti79 1.79"}, "bader_charges_e": {"Ti79": 2.09, "N105": -0.45, "F106": -0.66, "sum over the atoms from the gas": -2.23}, "work_function_eV": 4.54, "dipole_e_Å": -1.28, "other_bonds_since_the_reactants": "Ti82–F107, Ti83–N105 and Ti84–F108 formed, and N105–F107 parted"}]}, "structures": {"about": "Positions in Å of the reacting groups and the atoms that hold them, with the vacuum along +z. The minima and saddles are r²SCAN+rVV10's. The slab is periodic in its plane, so two bonded atoms may be printed a cell apart.", "the path's start": "N66 9.11 8.28 10.24; Ti79 9.11 8.29 12.24; Ti82 9.94 4.14 12.24; Ti83 11.60 6.63 12.24; Ti84 13.26 9.11 12.24; N92 11.18 8.70 12.39; N101 7.04 7.87 12.39; N102 8.70 10.36 12.39; N104 9.53 6.21 12.40; N105 9.75 7.56 16.67; F106 9.07 8.40 15.80; F107 8.82 6.58 16.91; F108 9.71 8.29 17.84", "the path's end": "N66 9.11 8.28 10.27; Ti79 9.10 8.29 12.56; Ti82 9.94 4.14 12.55; Ti83 11.63 6.65 12.62; Ti84 13.26 9.11 12.33; N92 11.16 8.74 12.27; N101 7.03 7.87 12.33; N102 8.69 10.37 12.33; N104 9.51 6.21 12.34; N105 12.06 7.18 14.31; F106 9.02 8.35 14.35; F107 9.93 4.11 14.35; F108 12.87 8.44 14.39"}, "notes_on_the_results": {"doubts": ["By the path's end, N105–F107 parted too. The search didn't ask for that, and the energies include it.", "The program warned of the electronic state or energy of the path's start (density in vacuum)."]}, "run_times": ["search for the step's paths with the learned potential PET-MAD and D3(BJ) (108 atoms): 1,046 s on 16 vCPUs (AMD EPYC).", "starts for a second search with the learned potential PET-MAD and D3(BJ) (108 atoms): 413 s on 8 vCPUs (AMD EPYC).", "searches for saddles and their ends with a learned potential, and not DFT (108 atoms): 55 s on one shared H100.", "r²SCAN+rVV10 relaxation, with the learned potential PET-MAD choosing the steps, 7 runs (104 to 108 atoms): 124 to 2,253 s each on 16 vCPUs (AMD EPYC, AMD EPYC 9755, Intel Xeon 6975P-C, Intel Xeon Platinum 8259CL).", "r²SCAN+rVV10 single point, with a search for lower electronic states, 9 runs (104 to 108 atoms): 610 to 1,597 s each on 16 vCPUs (AMD EPYC, AMD EPYC 9755, Intel Xeon, Intel Xeon 6975P-C, Intel Xeon Platinum 8488C).", "r²SCAN+rVV10 relaxation of a molecule in the DFT code, with the learned potential PET-MAD choosing the steps (4 atoms): 17 s on 8 vCPUs (AMD EPYC).", "r²SCAN+rVV10 single point of a molecule in the DFT code, with a search for lower electronic states (4 atoms): 14 s on 8 vCPUs (AMD EPYC).", "r²SCAN+rVV10 search for saddles and their ends in the DFT code, with the learned potential PET-MAD choosing the steps (108 atoms): 3,361 s on 16 vCPUs (Intel Xeon 6975P-C).", "rev-vdW-DF2 single point, with a search for lower electronic states, 2 runs (104 to 108 atoms): 318 to 783 s each on 16 vCPUs (AMD EPYC, AMD EPYC 9755).", "RPBE single point, with a search for lower electronic states, 2 runs (104 to 108 atoms): 340 to 660 s each on 16 vCPUs (AMD EPYC, AMD EPYC 9755).", "rev-vdW-DF2 single point of a molecule in the DFT code, with a search for lower electronic states (4 atoms): 11 s on 8 vCPUs (AMD EPYC).", "RPBE single point of a molecule in the DFT code, with a search for lower electronic states (4 atoms): 6 s on 8 vCPUs (AMD EPYC).", "rev-vdW-DF2 single points on 2 structures in the DFT code, with a search for lower electronic states (108 atoms): 1,279 s on 16 vCPUs (Intel Xeon).", "RPBE single points on 2 structures in the DFT code, with a search for lower electronic states (108 atoms): 898 s on 16 vCPUs (AMD EPYC).", "r²SCAN+rVV10 force constants by finite differences in the DFT code, 3 runs (104 to 108 atoms): 2,054 to 8,456 s each on 16 vCPUs (Intel Xeon).", "r²SCAN+rVV10 force constants by finite differences in the DFT code (4 atoms): 47 s on 8 vCPUs (AMD EPYC)."]}